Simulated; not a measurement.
{"formula": "Ni2CrO2(BO3)", "space_group": "Pbam", "property": "orbital make-up of the electronic states", "method": {"name": "r²SCAN+U (U = 2.4 eV on Ni and 1 eV on Cr), with Löwdin's projections of the states", "program": "our DFT code", "known_error": "In our tests on eleven compounds of Cr to Ni, VASP's U, which acts on other orbitals than our DFT code's, gave the d states 1 to 9 points more of the valence edge, in one made the lowest empty state another band's, and moved the d states' centre up by up to 0.4 eV and the anion's p down by up to 0.6 in the five where those were compared, while another choice of orbitals often changes a share by 10 to 60% of itself."}, "notes": ["Our DFT code projects the states on free atoms' orbitals, made orthogonal by Löwdin's method, and our own script averages over energy, so counts and shares are approximate.", "A shell's centre is the mean energy of the middle 80% of its filled states, over all its element's atoms, and its marks are the means around their 10% and 90% points. Its count includes its share of the bonds, so a formally empty shell has one too.", "What a shell has below the lowest energy that is counted, as in the 2s bands of N, O and F, is left out, so its count can be short.", "Energies are from the valence-band top, and states are counted down to −12 eV. A shell may have gaps between its marks, so its centre is a mean and needn't be a level. Weight in a distant band can pull a mark far out, and the centre too.", "The U lowers the filled states of the shell that it acts on and raises the empty ones, so these figures depend on its size.", "The shares of the highest filled and the lowest empty state are means over any states that are degenerate with them. Those within 0.3 eV can differ, since a flatter band nearby can outweigh that state.", "The rest of the states lies in shells that aren't named, such as most elements' outer s, or in no orbital, as between the atoms. Most metals' empty p shells aren't projected on, so their neighbours' counts and shares take in part of that weight.", "The remaining notes are on the crystal's structure and ground state.", "In our tests on oxides, the gap in r²SCAN with a U missed measured ones by 0.5 eV on average, and was about as often too wide as too narrow.", "r²SCAN+U can choose the wrong magnetic order, or give one to a crystal that really has none."], "values": {"filled_shells": {"Ni 3d": {"electrons_per_atom": 8.2, "centre_eV": -3.14, "lower_mark_eV": -5.9, "upper_mark_eV": -1.5}, "Cr 3d": {"electrons_per_atom": 4.1, "centre_eV": -2.28, "lower_mark_eV": -5.8, "upper_mark_eV": -0.4}, "B 2p": {"electrons_per_atom": 1.0, "centre_eV": -6.13, "lower_mark_eV": -7.4, "upper_mark_eV": -3.0}, "O 2p": {"electrons_per_atom": 5.1, "centre_eV": -4.17, "lower_mark_eV": -7.3, "upper_mark_eV": -1.4}}, "shares_within_0.3_eV_of_the_valence_band_top_percent": {"O 2p": 48, "Cr 3d": 36, "Ni 3d": 12, "the rest": 4}, "shares_within_0.3_eV_of_the_conduction_band_bottom_percent": {"Ni 3d": 50, "Cr 3d": 30, "O 2p": 11, "B 2p": 3, "the rest": 6}, "shares_of_the_highest_filled_state_percent": {"O 2p": 51, "Cr 3d": 34, "Ni 3d": 11, "the rest": 4}, "shares_of_the_lowest_empty_state_percent": {"Ni 3d": 61, "Cr 3d": 19, "O 2p": 7, "B 2p": 5, "the rest": 7}}, "structure": {"cell": {"a": 9.227, "b": 12.109, "c": 2.991}, "sites": [["Ni", "2a", 0, 0, 0], ["Ni", "2d", 0, 0.5, 0.5], ["Ni", "4g", -0.0004, 0.2811, 0], ["Cr", "4h", 0.2408, 0.1138, 0.5], ["B", "4h", 0.2294, 0.8608, 0.5], ["O", "4g", 0.1099, 0.1431, 0], ["O", "4g", 0.1192, 0.577, 0], ["O", "4h", 0.1222, 0.3593, 0.5], ["O", "4h", 0.1525, 0.9591, 0.5], ["O", "4h", 0.1548, 0.762, 0.5]], "relaxed_in": "r²SCAN+U (U = 2.4 eV on Ni and 1 eV on Cr)", "starting_structure": "a calculated one from the Materials Project"}, "ground_state": {"method": "r²SCAN+U", "program": "our DFT code", "energy_above_hull_meV_per_atom": 0, "magnetic_order": "antiferromagnetic"}, "run_times": {"this_property": ["Our DFT code, r²SCAN+U single point with density of states (36 atoms, 81 k-points, 570-point k-mesh for the density of states, spin-polarised): 4.2 min on 16 vCPUs (AMD EPYC)."]}}